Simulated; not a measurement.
{"formula": "LaAgSe2", "space_group": "P2_1/c", "property": "lattice thermal conductivity", "of": {"temperature_K": 300}, "method": {"name": "the phonons' Boltzmann equation with three-phonon, four-phonon and isotope scattering, and wave-like tunnelling between branches, on forces from r²SCAN+rVV10", "program": "The DFT code, phono3py 4.13 and FourPhonon 1.3, with our own scripts for the force constants", "known_error": "In our test of r²SCAN near 300 K on 7 crystals with such strongly damped phonons, it was typically a factor of 1.4 from the measured value, and mostly too low."}, "notes": ["The crystal is taken as perfectly ordered, and any mixing of its elements on one kind of site, as in a solid solution, would usually lower the conductivity, and greatly if their masses differ widely.", "The conductivity is a mean over directions, for the perfect lattice as it is at 0 K, whether or not that survives to this temperature.", "The force constants were fitted to the forces in 86 randomly displaced supercells, with Born charges found by perturbation theory with r²SCAN.", "The strongest bonds set the cubic forces' share, which says little of a loosely held atom.", "The carriers' medians are weighted by the heat that each mode carries, and that of the free path needn't be the product of the other two. These medians follow whichever modes still carry the heat, so more scattering can raise them.", "Branches are counted from the lowest at each wavevector.", "The phonons' mesh has 441 wavevectors, and a listed mode's share of the heat is that of all its equivalent wavevectors together. The modes nearest Γ also stand for the longer waves that the mesh misses, so their shares, and those of the lowest frequencies, depend on the mesh.", "Tunnelling between branches is in the conductivity, and is left out of the shares of the heat and of the medians.", "An element's sites are numbered in the order in which the structure lists them.", "Wavevectors q are in the reciprocal axes of the conventional cell.", "The remaining notes are on the crystal's structure and ground state.", "r²SCAN+rVV10 puts Cu's and Ag's filled d levels too high, so such a compound's gap is typically 0.6 to 1.1 eV too narrow, and can close."], "caution": "Some of these results are doubtful; see the notes after them.", "values": {"conductivity_W_per_m_K": 0.88, "conductivity_by_axis_W_per_m_K": {"a": 0.69, "b": 1.0, "c": 0.94}, "isotopically_pure_conductivity_W_per_m_K": 0.88, "conductivity_in_100_nm_grains_W_per_m_K": 0.72, "conductivity_by_axis_within_one_100_nm_grain_W_per_m_K": {"a": 0.56, "b": 0.82, "c": 0.77}, "frequency_below_which_heat_is_carried_in_100_nm_grains_cm-1": {"50%": 33, "90%": 112}, "percent_of_heat_by_the_lowest_three_branches_in_100_nm_grains": 66, "lattice_thermal_diffusivity_mm2_per_s": 0.55, "isochoric_heat_capacity_MJ_per_m3_K": 1.61, "heat_carriers": {"median_free_path_nm": 18, "median_speed_km_per_s": 1.7, "median_lifetime_ps": 9.8, "percent_of_heat_capacity_that_carries_half_the_heat": 0.5}, "frequency_below_which_heat_is_carried_cm-1": {"50%": 27, "90%": 101}, "percent_of_heat_by_frequency_cm-1": {"0 to 20": 30, "20 to 40": 41, "40 to 60": 9, "60 to 80": 6, "80 to 100": 4, "100 to 120": 4, "120 to 140": 2, "over 140": 5}, "percent_of_heat_by_branch": {"1": 24, "2": 28, "3": 21, "4": 2, "5": 1, "6": 2, "7 to 48": 21}, "modes_that_carry_the_most_heat": [{"branch": 3, "at": "q = (1/9, 0, 0)", "equivalent_wavevectors": 2, "frequency_cm-1": 18, "speed_km_per_s": 3.4, "lifetime_ps": 33, "percent_of_heat": 4.0}, {"branch": 3, "at": "q = (0, 1/7, 0)", "equivalent_wavevectors": 2, "frequency_cm-1": 24, "speed_km_per_s": 3.5, "lifetime_ps": 20, "percent_of_heat": 3.3}, {"branch": 3, "at": "q = (0, 0, 1/7)", "equivalent_wavevectors": 2, "frequency_cm-1": 25, "speed_km_per_s": 3.7, "lifetime_ps": 18, "percent_of_heat": 3.3}, {"branch": 2, "at": "q = (0, 1/7, 1/7)", "equivalent_wavevectors": 4, "frequency_cm-1": 18, "speed_km_per_s": 2.0, "lifetime_ps": 36, "percent_of_heat": 3.1}, {"branch": 2, "at": "q = (1/9, 0, 0)", "equivalent_wavevectors": 2, "frequency_cm-1": 12, "speed_km_per_s": 2.1, "lifetime_ps": 53, "percent_of_heat": 2.5}, {"branch": 1, "at": "q = (1/9, 1/7, 0)", "equivalent_wavevectors": 4, "frequency_cm-1": 14, "speed_km_per_s": 1.8, "lifetime_ps": 36, "percent_of_heat": 2.4}, {"branch": 3, "at": "q = (0, 1/7, 1/7)", "equivalent_wavevectors": 4, "frequency_cm-1": 34, "speed_km_per_s": 3.3, "lifetime_ps": 9.8, "percent_of_heat": 2.4}, {"branch": 2, "at": "q = (0, 1/7, 0)", "equivalent_wavevectors": 2, "frequency_cm-1": 14, "speed_km_per_s": 2.1, "lifetime_ps": 37, "percent_of_heat": 2.2}], "heat_capacity_weighted_anharmonic_linewidth_percent_of_frequency": 4.4, "cubic_forces_at_classical_thermal_displacements_percent_of_harmonic": 22, "four_phonon_percent_of_heat_carrying_phonons_scattering": 12, "tunnelling_percent_of_conductivity": 22}, "structure": {"cell": {"a": 7.015, "b": 7.709, "c": 7.458, "beta": 98.64}, "sites": [["Ag", "4e", 0.0821, 0.1635, 0.0457], ["La", "4e", 0.306, 0.5474, 0.2017], ["Se", "4e", 0.104, 0.6057, 0.794], ["Se", "4e", 0.4343, 0.2312, 0.9945]], "relaxed_in": "r²SCAN+rVV10", "starting_structure": "a calculated one from the Alexandria database"}, "ground_state": {"method": "r²SCAN+rVV10", "program": "dft", "energy_above_hull_meV_per_atom": 0, "magnetic_order": "none"}, "notes_on_the_results": {"notes": ["The conductivity would be 12% higher without four-phonon scattering, and unchanged in the relaxation-time approximation.", "Our own correction for the longest sound waves, which phono3py's mesh samples poorly, gives 13% of the conductivity.", "The grains' walls are taken to scatter every phonon. The conductivity in grains includes 0.19 W/(m K) of tunnelling, which was calculated again with the walls' scattering added to the modes' widths. The values by axis within one grain include tunnelling.", "Tunnelling isn't calculated again for the mean values without four-phonon scattering and with one isotope of each element, but is held at 0.19 W/(m K).", "By the fitted force constants, the lowest optical mode at Γ is 40 cm⁻¹, with 81% of its kinetic energy on Ag and 17% on Se (14% on Se1); and the lowest mode of the waves that double the cell, at q = (1/2, 0, 0), is 30 cm⁻¹, with 47% of its kinetic energy on Ag, 28% on Se (18% on Se2) and 25% on La. Under 40 cm⁻¹ the fit can be off by tens of cm⁻¹, and can hide a weak instability. A mode can be low because its atoms are heavy, so these shares needn't show which atom is held most loosely.", "At 300 K its phonons are strongly damped. Heat then also shifts their frequencies, which is left out, and can change the value by a third or more.", "A separate calculation of its harmonic spectrum, by frozen waves, found no imaginary mode at its own wavevectors."]}, "run_times": {"this_property": ["Drawing of randomly displaced supercells: 2 s on 4 vCPUs (Intel Xeon).", "r²SCAN+rVV10 single point, 90 runs: from 13 s (48 atoms, 6 k-points) to 83 s (80 atoms, 12 k-points) on 16 vCPUs, summing to 43 min.", "r²SCAN DFPT permittivity and Born charges with their ground state (16 atoms, 60 k-points, further k-points of its own for the field's response): 2.7 min on 16 vCPUs (AMD EPYC).", "phono3py and FourPhonon, phonon Boltzmann transport with three-phonon scattering and randomly sampled four-phonon processes, after a fit of force constants to given forces (16 atoms, 441 three-phonon q-points): 4.3 min on 16 vCPUs (Intel Xeon).", "Together these used 13 vCPU-hours."]}}